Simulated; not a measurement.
{"series": "Rh(cyclo[C(CH2)CHCHCHCH])(chd)* (chd is 1,3-cyclohexadiene, C6H8), on the clean faces of conductors", "what_changes": "the face", "about": "These values are gathered from the members' own records, and the series may have further members that aren't given here. A pair of members is compared in the methods that have both. The methods disagree on it if two put it in opposite orders, each by more than any stated margin, and it's otherwise too close to tell if one is within that margin. Signs are counted likewise. A percentage is null where the mean size is within the margin. Agreement between methods doesn't show that they're right.", "quantities": [{"quantity": "the energy of Rh(solid) + 12 CH4(g) → Rh(cyclo[C(CH2)CHCHCHCH])(chd)* + 17 H2(g), in eV", "methods_and_checks": ["Plane-wave PAW DFT. rev-vdW-DF2 made the structures and vibrations, from starts that learned potentials proposed, and r²SCAN+rVV10, optB88-vdW and RPBE are single points on those structures. optB88-vdW is close kin to rev-vdW-DF2, so their agreement shows little, and RPBE has no dispersion, so it binds large fragments too weakly. A star marks what is adsorbed. Each fragment is alone in its cell on a clean face, where a film that grows is crowded and rough. Energies are electronic, with no zero-point energy unless they say so. Against 9 binding energies of H, O and small molecules on Ru, Rh and Ir, derived from measurements, the mean absolute error was 0.33 eV (29% of the mean size) in rev-vdW-DF2, 0.49 (43%) in r²SCAN+rVV10, 0.33 (29%) in optB88-vdW and 0.29 (25%) in RPBE. In rev-vdW-DF2, all of them were too strong. RPBE's error is mostly that of NH₃ and two alkanes, which it binds too weakly or not at all. In rev-vdW-DF2, 7 differences between them of over 0.2 eV (0.61 on average) were 25% off, and 100% had the right sign. So rev-vdW-DF2 missed our pass mark (0.2 eV and 25%, with differences under 50% off and 85% right in sign). Trends between faces are barely tested. No measured case had a halogen, a precursor or a large ligand, or was on Mo or a compound. In all 26 whole reactions that were checked against tabulated enthalpies (of metal halides, carbonyls and RuO₄), all four methods put the way from the gaseous precursor to the film too far uphill, by a mean 1.6 to 1.9 eV a molecule (47% to 57% of the mean size). Their spread doesn't show this error, and how it's shared among the steps is unknown."], "members": [{"member": "Rh(100)", "note": "It has a ring that lies on the slab, and holds its Rh by only one carbon, so it's well on the way to splitting. In DFT 1 of its 5 starts didn't stay whole, and the lowest of those became Rh(cyclo[C(CH2)CHCHCHCH])* + chd*, so this minimum may be a high and short-lived one, whose energy is no guide to how strongly the face binds it.", "rev-vdW-DF2": 8.72, "r²SCAN+rVV10": 9.65, "optB88-vdW": 8.8, "RPBE": 13.27}, {"member": "Rh(111)", "note": "It has a ring that lies on the slab, and holds its Rh by only one carbon, so it's well on the way to splitting.", "rev-vdW-DF2": 10.01, "r²SCAN+rVV10": 11.04, "optB88-vdW": 10.03, "RPBE": 14.44}, {"member": "Rh(211)", "note": "It has a ring that lies on the slab, and holds its Rh by only one carbon, so it's well on the way to splitting.", "rev-vdW-DF2": 8.88, "r²SCAN+rVV10": 9.87, "optB88-vdW": 9.0, "RPBE": 13.42}], "agreement": {"margin": 0.05, "all methods but RPBE": {"on_each_member's_sign": {"agree": 3, "disagree": 0}, "on_each_pair's_order": {"agree": 3, "disagree": 0}}, "all methods": {"on_each_member's_sign": {"agree": 3, "disagree": 0}, "on_each_pair's_order": {"agree": 3, "disagree": 0}}, "r²SCAN+rVV10 against rev-vdW-DF2": {"on_each_member's_sign": {"agree": 3, "disagree": 0}, "on_each_pair's_order": {"agree": 3, "disagree": 0}, "mean_difference": 0.983, "mean_absolute_difference_as_percent_of_the_mean_size": 10.7, "mean_absolute_difference_in_changes_between_members_as_percent_of_their_mean_size": 7.8}, "optB88-vdW against rev-vdW-DF2": {"on_each_member's_sign": {"agree": 3, "disagree": 0}, "on_each_pair's_order": {"agree": 3, "disagree": 0}, "mean_difference": 0.0733, "mean_absolute_difference_as_percent_of_the_mean_size": 0.8, "mean_absolute_difference_in_changes_between_members_as_percent_of_their_mean_size": 7.8}, "RPBE against rev-vdW-DF2": {"on_each_member's_sign": {"agree": 3, "disagree": 0}, "on_each_pair's_order": {"agree": 3, "disagree": 0}, "mean_difference": 4.51, "mean_absolute_difference_as_percent_of_the_mean_size": 49.0, "mean_absolute_difference_in_changes_between_members_as_percent_of_their_mean_size": 9.3}}}]}